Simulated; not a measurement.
{"formula": "Ir2SnSi", "space_group": "Pmmn", "property": "plasma frequency and Fermi velocity", "method": {"name": "r²SCAN", "program": "The DFT code and BoltzTraP2 26.3.1", "known_error": "In our tests on 28 metals, its plasma frequencies missed the measured ones by 13% in the median and were mostly too high, most of all in the magnets Fe and FeSn, at 1.7 and 2.6 times the measured."}, "notes": ["BoltzTraP2 interpolated the bands from 666 irreducible k-points. The sums over the Fermi surface are at 300 K, without spin–orbit coupling. The plasma frequency is Drude's, unscreened. All electrons are taken to have one mean free path λ, which isn't calculated. Correlations that make electrons heavier are left out."], "values": {"plasma_frequency_eV": 5.37, "rms_fermi_velocity_1e5_m_per_s": 8.61, "resistivity_times_mean_free_path_1e-16_ohm_m2": 15.6, "lowest_plasma_frequency_eV": 4.13, "highest_plasma_frequency_eV": 6.1, "resistivity_times_mean_free_path_along_best_axis_1e-16_ohm_m2": 12.5, "resistivity_times_mean_free_path_along_worst_axis_1e-16_ohm_m2": 24.8}, "structure": {"origin_choice": 2, "cell": {"a": 3.751, "b": 5.635, "c": 6.349}, "sites": [["Ir", "4e", 0.25, 0.0016, 0.1951], ["Sn", "2a", 0.25, 0.25, 0.5747], ["Si", "2b", 0.25, 0.75, 0.8905]], "relaxed_in": "r²SCAN", "starting_structure": "a calculated one from the Open Quantum Materials Database"}, "ground_state": {"method": "r²SCAN", "program": "dft", "energy_above_hull_meV_per_atom": 2, "magnetic_order": "none"}, "notes_on_the_results": {"notes": ["The plasma frequency is 6.10 eV along a, 5.67 along c and 4.13 along b, with a root mean square of 5.37. On their own k-mesh, these sums have 0.25 states per eV and atom at the Fermi level.", "The resistivity times λ is 12.5 × 10⁻¹⁶ Ω m² along a, 13.8 along c and 24.8 along b, with a harmonic mean of 15.6."]}, "run_times": {"this_property": ["r²SCAN single point with band energies (8 atoms, 324 k-points, bands at 105 k-points): 19 s on 4 vCPUs (AMD EPYC).", "r²SCAN single point with band energies, 4 runs (8 atoms, 324 k-points): from 14 s (bands at 320 k-points) to 22 s (bands at 666 k-points) on 16 vCPUs (AMD EPYC), summing to 69 s.", "BoltzTraP2, band interpolation and Boltzmann transport, 3 runs (8 atoms, 4 bands): from 9 s (105 irreducible k-points) to 10 s (666 irreducible k-points) on 4 vCPUs (AMD EPYC), summing to 29 s.", "Together these used 22 vCPU-minutes."]}}